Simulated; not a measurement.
{"material": "amorphous Zr₀.₉Si₀.₁O₂ on GaP", "family": "amorphous insulators on silicon, germanium and other cubic channels", "design": {"channel": "GaP", "host": "Zr", "guest": "Si", "share": 0.1, "nitrogen": 0}, "what": "one periodic stack of amorphous Zr₀.₉Si₀.₁O₂ and GaP(001), with two interfaces", "formula": "Ga48Zr35O90P40Si4", "method": "A stack is periodic, with two abrupt interfaces on GaP(001), and has no native oxide, interlayer, hydrogen or fixed charge. Both of the channel's faces end in Ga. The insulator has just enough extra anions to take the electrons of the faces' cut bonds. The insulator was melted and quenched between the faces by the learned potential PET-MAD, with every mass set to 25 u, under restraints that keep the channel whole, its back bonds free of anions, the anions apart and the film unpolarised. Then r²SCAN relaxed it for up to about eight steps at one k-point, with the channel's inner planes held, and lined up the two sides by the potentials at their atoms. The insulator's edges are medians over 6 cells of the glass alone, which PET-MAD quenched and r²SCAN relaxed. They are from PBE0 with 1/ε∞ of exact exchange, in one snapshot of PET-MAD's zero-point and 300 K vibrations. The channel's edges are HSE06's at r²SCAN's lattice, with the valence edge raised as spin–orbit coupling raises r²SCAN's. The code is our DFT code, but for the channel's lattice and spin–orbit shift and the glass's ε∞, which are VASP's.", "check_against_measurements": {"summary": "This method failed its check, against internal photoemission from one group on 12 channels and photoemission from seven groups on silicon. Between channels, a change in the insulator's conduction edge over the channel's valence edge was 0.68 eV off (root mean square), where 0.5 was allowed and predicting no change gives 0.70. A change of insulator was 0.69 eV off for electrons, against 0.64, and 0.87 for holes, against 0.92. Without silica, both were about twice as far off as predicting no change. Against internal photoemission, the conduction edges of insulators other than silica lay 0.5 eV too low on silicon, on average, and 0.5 eV too high on germanium. Barriers for holes were 0.7 eV too high on average, and Al₂O₃'s and HfO₂'s on silicon 0.9 to 2.3 eV too high. Nine of the alloy channels weren't compared, SiGe among them. The channel's gap, which the barrier for electrons subtracts, is unchecked, as are the density, the permittivity and the bonds.", "properties": {}}, "caveats": ["The potential feels no long-range field, and it sets where the ions near the interface end up, and so the interface's dipole. Melting eight pairs again in r²SCAN moved their mean barriers by up to 0.7 eV, and the standard errors leave that out.", "A stack has a gap if r²SCAN gives it over 0.3 eV at its one k-point. The others are averaged in, and the mean is unsound if they are the majority.", "By our own rule, a cell is partly crystallised if its cations' strongest Bragg peak is over half a perfect crystal's. Glassy ones have 0.15 to 0.4 of it, and some lie between.", "The hybrid's gaps of these glasses can miss those of real films by about 2 eV either way. Silica's is 9.9 eV against a measured 8.9 (Afanas'ev and Stesmans, 2000)."], "this_stack": {"electron_barrier_ev": 0.981, "hole_barrier_ev": 2.481, "r2scan_gap_at_one_k_point_ev": 2.112}, "mean_of_all_stacks": {"electron_barrier_ev": 1.093, "hole_barrier_ev": 2.37, "percent_with_a_gap": 100.0}, "partly_crystallised": false, "strongest_bragg_peak_of_the_cations": 0.184, "mean_atom_of_the_channel_faces": {"bonds_to_insulator_anions": 2.0, "bonds_to_insulator_cations": 0.062, "bonds_along_the_face": 0.0, "share_with_under_four_bonds": 0.062}, "largest_force_left_ev_angstrom": 0.064, "quench_ps": 13.8, "structure_from_learned_potential": {"lattice_angstrom": [[10.9, 0.0, 0.0], [0.0, 10.9, 0.0], [0.0, 0.0, 30.528]], "sites_fractional": [["Ga", 0.9863, 0.9783, 0.4515], ["Ga", 0.2536, 0.2627, 0.4442], ["Ga", 0.9871, 0.5006, 0.4517], ["Ga", 0.2623, 0.7603, 0.4561], ["Ga", 0.4912, 0.0011, 0.4504], ["Ga", 0.7833, 0.2753, 0.4319], ["Ga", 0.4898, 0.5031, 0.4395], ["Ga", 0.7695, 0.7727, 0.4528], ["P", 0.119, 0.3846, 0.4035], ["P", 0.3674, 0.1208, 0.4032], ["P", 0.1276, 0.8715, 0.406], ["P", 0.3749, 0.6415, 0.4007], ["P", 0.6265, 0.3807, 0.4001], ["P", 0.882, 0.1164, 0.4004], ["P", 0.6265, 0.8805, 0.4064], ["P", 0.8745, 0.6317, 0.405], ["Ga", 0.0031, 0.2526, 0.3571], ["Ga", 0.2454, 0.9952, 0.3585], ["Ga", 0.0034, 0.7505, 0.3592], ["Ga", 0.2509, 0.5056, 0.3582], ["Ga", 0.496, 0.2468, 0.358], ["Ga", 0.7468, 0.9991, 0.3576], ["Ga", 0.5062, 0.758, 0.3579], ["Ga", 0.7562, 0.5079, 0.357], ["P", 0.125, 0.125, 0.3124], ["P", 0.375, 0.375, 0.3124], ["P", 0.125, 0.625, 0.3124], ["P", 0.375, 0.875, 0.3124], ["P", 0.625, 0.125, 0.3124], ["P", 0.875, 0.375, 0.3124], ["P", 0.625, 0.625, 0.3124], ["P", 0.875, 0.875, 0.3124], ["Ga", 0.0, 0.0, 0.2678], ["Ga", 0.25, 0.25, 0.2678], ["Ga", 0.0, 0.5, 0.2678], ["Ga", 0.25, 0.75, 0.2678], ["Ga", 0.5, 0.0, 0.2678], ["Ga", 0.75, 0.25, 0.2678], ["Ga", 0.5, 0.5, 0.2678], ["Ga", 0.75, 0.75, 0.2678], ["P", 0.125, 0.375, 0.2232], ["P", 0.375, 0.125, 0.2232], ["P", 0.125, 0.875, 0.2232], ["P", 0.375, 0.625, 0.2232], ["P", 0.625, 0.375, 0.2232], ["P", 0.875, 0.125, 0.2232], ["P", 0.625, 0.875, 0.2232], ["P", 0.875, 0.625, 0.2232], ["Ga", 0.0, 0.25, 0.1785], ["Ga", 0.25, 0.0, 0.1785], ["Ga", 0.0, 0.75, 0.1785], ["Ga", 0.25, 0.5, 0.1785], ["Ga", 0.5, 0.25, 0.1785], ["Ga", 0.75, 0.0, 0.1785], ["Ga", 0.5, 0.75, 0.1785], ["Ga", 0.75, 0.5, 0.1785], ["P", 0.125, 0.125, 0.1339], ["P", 0.375, 0.375, 0.1339], ["P", 0.125, 0.625, 0.1339], ["P", 0.375, 0.875, 0.1339], ["P", 0.625, 0.125, 0.1339], ["P", 0.875, 0.375, 0.1339], ["P", 0.625, 0.625, 0.1339], ["P", 0.875, 0.875, 0.1339], ["Ga", 0.9967, 0.0041, 0.0899], ["Ga", 0.2593, 0.2452, 0.0881], ["Ga", 0.9986, 0.5017, 0.0928], ["Ga", 0.2575, 0.7526, 0.0865], ["Ga", 0.5021, 0.9945, 0.0862], ["Ga", 0.7495, 0.2458, 0.0879], ["Ga", 0.4993, 0.497, 0.0875], ["Ga", 0.7514, 0.7487, 0.0908], ["P", 0.1251, 0.38, 0.0511], ["P", 0.3846, 0.1224, 0.0394], ["P", 0.1315, 0.8933, 0.0466], ["P", 0.383, 0.6209, 0.0386], ["P", 0.6264, 0.369, 0.0423], ["P", 0.8667, 0.1155, 0.0409], ["P", 0.6315, 0.8599, 0.0419], ["P", 0.8791, 0.6255, 0.0482], ["Ga", 0.0029, 0.2524, 0.0091], ["Ga", 0.2243, 0.0324, 0.996], ["Ga", 0.0009, 0.7659, 0.0095], ["Ga", 0.2118, 0.5284, 0.0047], ["Ga", 0.5003, 0.2586, 0.9919], ["Ga", 0.7669, 0.9599, 0.9938], ["Ga", 0.5545, 0.6966, 0.9954], ["Ga", 0.7655, 0.4924, 0.0047], ["O", 0.1091, 0.5722, 0.8539], ["Zr", 0.2184, 0.9263, 0.7124], ["Zr", 0.1293, 0.661, 0.5443], ["O", 0.5492, 0.1156, 0.4907], ["Zr", 0.4911, 0.0556, 0.6454], ["Zr", 0.175, 0.5573, 0.7965], ["O", 0.5737, 0.327, 0.7209], ["O", 0.5937, 0.1305, 0.5916], ["O", 0.8161, 0.5507, 0.834], ["Si", 0.9182, 0.3971, 0.9258], ["Zr", 0.7365, 0.583, 0.89], ["O", 0.3205, 0.3948, 0.8757], ["O", 0.2882, 0.1527, 0.8936], ["O", 0.6627, 0.4052, 0.5246], ["O", 0.3473, 0.6336, 0.8136], ["O", 0.3071, 0.6462, 0.9126], ["O", 0.9672, 0.0632, 0.8952], ["O", 0.7028, 0.6902, 0.4993], ["O", 0.5832, 0.4618, 0.8801], ["Zr", 0.7792, 0.9997, 0.7961], ["Zr", 0.6202, 0.5165, 0.7245], ["O", 0.9448, 0.3514, 0.8054], ["Zr", 0.3043, 0.2546, 0.8335], ["Zr", 0.387, 0.2869, 0.7101], ["O", 0.8049, 0.3454, 0.8953], ["O", 0.8125, 0.9327, 0.6302], ["O", 0.4078, 0.2348, 0.6456], ["O", 0.9831, 0.066, 0.5962], ["O", 0.9842, 0.5292, 0.6739], ["O", 0.9371, 0.2328, 0.7205], ["Zr", 0.4861, 0.7757, 0.7979], ["O", 0.6032, 0.9305, 0.8129], ["O", 0.0403, 0.7913, 0.9073], ["O", 0.3618, 0.3374, 0.9728], ["Zr", 0.7458, 0.2473, 0.7044], ["O", 0.6799, 0.1287, 0.7603], ["Zr", 0.4319, 0.775, 0.6244], ["O", 0.5432, 0.66, 0.593], ["O", 0.5642, 0.8812, 0.6626], ["O", 0.2087, 0.945, 0.8552], ["Zr", 0.0463, 0.1945, 0.6605], ["O", 0.2024, 0.3813, 0.7897], ["O", 0.8759, 0.8789, 0.4759], ["O", 0.1146, 0.6626, 0.9852], ["Si", 0.3281, 0.562, 0.6997], ["O", 0.1541, 0.0515, 0.7581], ["O", 0.3939, 0.9137, 0.7655], ["Zr", 0.079, 0.233, 0.7647], ["O", 0.4638, 0.1083, 0.7116], ["O", 0.2373, 0.0566, 0.5572], ["O", 0.2295, 0.5001, 0.5692], ["O", 0.9059, 0.8931, 0.8327], ["O", 0.5828, 0.6707, 0.7622], ["O", 0.4961, 0.1984, 0.8374], ["O", 0.3346, 0.9493, 0.6635], ["Zr", 0.9988, 0.8876, 0.629], ["Zr", 0.3178, 0.4498, 0.5114], ["O", 0.5402, 0.7092, 0.8605], ["Zr", 0.1209, 0.6338, 0.9155], ["O", 0.2021, 0.5913, 0.7261], ["O", 0.1643, 0.2466, 0.6122], ["O", 0.3885, 0.885, 0.479], ["Si", 0.8787, 0.4815, 0.7927], ["Zr", 0.3035, 0.3558, 0.608], ["O", 0.1627, 0.4654, 0.9503], ["O", 0.7954, 0.5346, 0.5812], ["O", 0.8917, 0.3701, 0.9782], ["Zr", 0.8602, 0.4011, 0.5361], ["O", 0.8975, 0.7486, 0.6691], ["O", 0.3847, 0.3731, 0.4542], ["O", 0.9864, 0.5708, 0.7701], ["Zr", 0.7316, 0.8426, 0.6833], ["O", 0.7523, 0.1443, 0.8509], ["Zr", 0.7873, 0.1143, 0.6063], ["O", 0.1338, 0.1775, 0.9775], ["Zr", 0.2268, 0.2997, 0.934], ["Zr", 0.6237, 0.586, 0.5403], ["O", 0.874, 0.371, 0.4684], ["Zr", 0.5003, 0.078, 0.7756], ["Zr", 0.093, 0.1661, 0.5441], ["O", 0.7662, 0.4557, 0.7587], ["O", 0.9447, 0.0993, 0.7964], ["Zr", 0.5855, 0.8698, 0.9008], ["O", 0.6696, 0.5859, 0.9664], ["O", 0.2867, 0.7543, 0.5811], ["O", 0.3081, 0.4528, 0.6639], ["O", 0.1283, 0.7952, 0.6743], ["O", 0.0371, 0.0893, 0.4914], ["O", 0.6786, 0.1124, 0.6673], ["O", 0.1108, 0.8127, 0.7635], ["Zr", 0.9341, 0.2051, 0.8575], ["O", 0.5769, 0.2234, 0.9392], ["O", 0.5158, 0.7888, 0.9489], ["Zr", 0.6246, 0.265, 0.8806], ["O", 0.8657, 0.2389, 0.6439], ["O", 0.2105, 0.287, 0.5037], ["O", 0.4266, 0.3401, 0.5572], ["O", 0.1281, 0.1869, 0.8305], ["O", 0.7757, 0.2152, 0.5489], ["O", 0.7542, 0.7634, 0.893], ["Zr", 0.3176, 0.9076, 0.542], ["Zr", 0.4139, 0.5663, 0.8725], ["O", 0.7307, 0.4242, 0.6736], ["O", 0.2558, 0.9598, 0.944], ["O", 0.0307, 0.3166, 0.9063], ["O", 0.0764, 0.0193, 0.6751], ["O", 0.9001, 0.8641, 0.9754], ["O", 0.0224, 0.7609, 0.5846], ["O", 0.7189, 0.972, 0.9349], ["O", 0.4221, 0.4883, 0.7319], ["O", 0.6891, 0.6535, 0.682], ["O", 0.913, 0.5454, 0.9204], ["Si", 0.2937, 0.9987, 0.895], ["O", 0.359, 0.2098, 0.772], ["Zr", 0.824, 0.5604, 0.6461], ["Zr", 0.0331, 0.6738, 0.7106], ["Zr", 0.586, 0.2327, 0.5373], ["O", 0.9949, 0.3179, 0.5606], ["O", 0.4783, 0.5531, 0.4992], ["O", 0.4339, 0.9611, 0.8832], ["O", 0.4526, 0.9327, 0.5879], ["Zr", 0.0791, 0.9516, 0.8095], ["O", 0.1733, 0.8123, 0.5086], ["Zr", 0.8968, 0.8957, 0.9042], ["O", 0.7889, 0.9001, 0.7402], ["O", 0.9926, 0.546, 0.5112], ["O", 0.1803, 0.2554, 0.7061], ["O", 0.3845, 0.6847, 0.6806], ["O", 0.2296, 0.5988, 0.4861]]}, "structure_after_r2scan": {"lattice_angstrom": [[10.9, 0.0, 0.0], [0.0, 10.9, 0.0], [0.0, 0.0, 30.528]], "sites_fractional": [["Ga", 0.9834, 0.9771, 0.4504], ["Ga", 0.2531, 0.26, 0.4437], ["Ga", 0.9877, 0.498, 0.4517], ["Ga", 0.2601, 0.7562, 0.4553], ["Ga", 0.4897, 0.9978, 0.4497], ["Ga", 0.7817, 0.2723, 0.4324], ["Ga", 0.4895, 0.4992, 0.4396], ["Ga", 0.7687, 0.7693, 0.4517], ["P", 0.1186, 0.3826, 0.4033], ["P", 0.3669, 0.1187, 0.4026], ["P", 0.1267, 0.8702, 0.4057], ["P", 0.3752, 0.6392, 0.4007], ["P", 0.6265, 0.3789, 0.3998], ["P", 0.8809, 0.1156, 0.3997], ["P", 0.6257, 0.8784, 0.4059], ["P", 0.8753, 0.6295, 0.4046], ["Ga", 0.0022, 0.252, 0.357], ["Ga", 0.2445, 0.994, 0.3581], ["Ga", 0.0026, 0.7501, 0.3589], ["Ga", 0.2504, 0.5043, 0.3583], ["Ga", 0.4954, 0.2458, 0.3579], ["Ga", 0.7457, 0.9979, 0.3574], ["Ga", 0.5052, 0.7568, 0.3577], ["Ga", 0.756, 0.5067, 0.3569], ["P", 0.125, 0.125, 0.3124], ["P", 0.375, 0.375, 0.3124], ["P", 0.125, 0.625, 0.3124], ["P", 0.375, 0.875, 0.3124], ["P", 0.625, 0.125, 0.3124], ["P", 0.875, 0.375, 0.3124], ["P", 0.625, 0.625, 0.3124], ["P", 0.875, 0.875, 0.3124], ["Ga", 0.0, 0.0, 0.2678], ["Ga", 0.25, 0.25, 0.2678], ["Ga", 0.0, 0.5, 0.2678], ["Ga", 0.25, 0.75, 0.2678], ["Ga", 0.5, 0.0, 0.2678], ["Ga", 0.75, 0.25, 0.2678], ["Ga", 0.5, 0.5, 0.2678], ["Ga", 0.75, 0.75, 0.2678], ["P", 0.125, 0.375, 0.2232], ["P", 0.375, 0.125, 0.2232], ["P", 0.125, 0.875, 0.2232], ["P", 0.375, 0.625, 0.2232], ["P", 0.625, 0.375, 0.2232], ["P", 0.875, 0.125, 0.2232], ["P", 0.625, 0.875, 0.2232], ["P", 0.875, 0.625, 0.2232], ["Ga", 0.0, 0.25, 0.1785], ["Ga", 0.25, 0.0, 0.1785], ["Ga", 0.0, 0.75, 0.1785], ["Ga", 0.25, 0.5, 0.1785], ["Ga", 0.5, 0.25, 0.1785], ["Ga", 0.75, 0.0, 0.1785], ["Ga", 0.5, 0.75, 0.1785], ["Ga", 0.75, 0.5, 0.1785], ["P", 0.125, 0.125, 0.1339], ["P", 0.375, 0.375, 0.1339], ["P", 0.125, 0.625, 0.1339], ["P", 0.375, 0.875, 0.1339], ["P", 0.625, 0.125, 0.1339], ["P", 0.875, 0.375, 0.1339], ["P", 0.625, 0.625, 0.1339], ["P", 0.875, 0.875, 0.1339], ["Ga", 0.9968, 0.0032, 0.0898], ["Ga", 0.2589, 0.2451, 0.0882], ["Ga", 0.9988, 0.5013, 0.0926], ["Ga", 0.2573, 0.7518, 0.0866], ["Ga", 0.5016, 0.9943, 0.086], ["Ga", 0.749, 0.2456, 0.0878], ["Ga", 0.4991, 0.4967, 0.0875], ["Ga", 0.7513, 0.7485, 0.0904], ["P", 0.1246, 0.3789, 0.0504], ["P", 0.3823, 0.1212, 0.0388], ["P", 0.1309, 0.8915, 0.0462], ["P", 0.3812, 0.6194, 0.0382], ["P", 0.6243, 0.3678, 0.0418], ["P", 0.8651, 0.1132, 0.0407], ["P", 0.6299, 0.8586, 0.0412], ["P", 0.8786, 0.6246, 0.0474], ["Ga", 0.0006, 0.2507, 0.0092], ["Ga", 0.2219, 0.0301, 0.9955], ["Ga", 0.9998, 0.7652, 0.0083], ["Ga", 0.2099, 0.5267, 0.0034], ["Ga", 0.4961, 0.2575, 0.9913], ["Ga", 0.7657, 0.9585, 0.9928], ["Ga", 0.5523, 0.6952, 0.995], ["Ga", 0.7634, 0.4914, 0.0041], ["O", 0.1036, 0.5632, 0.8536], ["Zr", 0.2157, 0.9215, 0.7124], ["Zr", 0.1287, 0.6568, 0.544], ["O", 0.5473, 0.1134, 0.4894], ["Zr", 0.4881, 0.0496, 0.6445], ["Zr", 0.1708, 0.5522, 0.7963], ["O", 0.5699, 0.3221, 0.7177], ["O", 0.5902, 0.1246, 0.5905], ["O", 0.8122, 0.5471, 0.8338], ["Si", 0.914, 0.3925, 0.9255], ["Zr", 0.733, 0.5795, 0.8901], ["O", 0.3161, 0.3922, 0.8739], ["O", 0.2829, 0.15, 0.8924], ["O", 0.6613, 0.4014, 0.5235], ["O", 0.3428, 0.6285, 0.813], ["O", 0.3024, 0.6418, 0.912], ["O", 0.9625, 0.058, 0.8925], ["O", 0.7018, 0.6837, 0.4975], ["O", 0.5801, 0.4592, 0.8795], ["Zr", 0.7738, 0.9957, 0.7951], ["Zr", 0.6157, 0.512, 0.7232], ["O", 0.9389, 0.348, 0.8042], ["Zr", 0.2977, 0.2515, 0.8324], ["Zr", 0.3827, 0.2804, 0.7093], ["O", 0.8004, 0.3406, 0.8953], ["O", 0.8107, 0.9264, 0.6295], ["O", 0.4014, 0.226, 0.6444], ["O", 0.9808, 0.0605, 0.5952], ["O", 0.9817, 0.5262, 0.6735], ["O", 0.9321, 0.2254, 0.7191], ["Zr", 0.4803, 0.7708, 0.7969], ["O", 0.5982, 0.9268, 0.8113], ["O", 0.0348, 0.7859, 0.9055], ["O", 0.3587, 0.337, 0.9712], ["Zr", 0.7422, 0.2415, 0.7026], ["O", 0.674, 0.1252, 0.7591], ["Zr", 0.4268, 0.7701, 0.6241], ["O", 0.5399, 0.6587, 0.5916], ["O", 0.5625, 0.8745, 0.6607], ["O", 0.2046, 0.9416, 0.8546], ["Zr", 0.042, 0.188, 0.6588], ["O", 0.1963, 0.3764, 0.7883], ["O", 0.8723, 0.8784, 0.4747], ["O", 0.113, 0.6611, 0.9838], ["Si", 0.325, 0.5534, 0.6999], ["O", 0.1476, 0.047, 0.7572], ["O", 0.3878, 0.9093, 0.7647], ["Zr", 0.073, 0.2274, 0.7631], ["O", 0.4581, 0.1022, 0.711], ["O", 0.2364, 0.0536, 0.5554], ["O", 0.227, 0.4949, 0.5687], ["O", 0.9, 0.8888, 0.8314], ["O", 0.5753, 0.6669, 0.7602], ["O", 0.4906, 0.196, 0.8362], ["O", 0.3334, 0.938, 0.6634], ["Zr", 0.9967, 0.8819, 0.6283], ["Zr", 0.3168, 0.4461, 0.5112], ["O", 0.5338, 0.7071, 0.8593], ["Zr", 0.1165, 0.6293, 0.9147], ["O", 0.1991, 0.587, 0.7258], ["O", 0.1599, 0.2421, 0.611], ["O", 0.3866, 0.8821, 0.4779], ["Si", 0.874, 0.479, 0.7922], ["Zr", 0.3003, 0.3502, 0.6075], ["O", 0.1572, 0.4613, 0.9495], ["O", 0.793, 0.5306, 0.5804], ["O", 0.8886, 0.3667, 0.978], ["Zr", 0.8579, 0.3976, 0.5352], ["O", 0.8955, 0.7446, 0.669], ["O", 0.3836, 0.3699, 0.4537], ["O", 0.9824, 0.5673, 0.7697], ["Zr", 0.7285, 0.8379, 0.6827], ["O", 0.7468, 0.1434, 0.8494], ["Zr", 0.7833, 0.1068, 0.6047], ["O", 0.131, 0.1752, 0.977], ["Zr", 0.2222, 0.2958, 0.9337], ["Zr", 0.6234, 0.5831, 0.5398], ["O", 0.8736, 0.3693, 0.4676], ["Zr", 0.4957, 0.0745, 0.7753], ["Zr", 0.0911, 0.1622, 0.543], ["O", 0.761, 0.4551, 0.7581], ["O", 0.9388, 0.0956, 0.7954], ["Zr", 0.5806, 0.8671, 0.9004], ["O", 0.6682, 0.5844, 0.9652], ["O", 0.283, 0.7501, 0.5804], ["O", 0.304, 0.4435, 0.6643], ["O", 0.1265, 0.7896, 0.6739], ["O", 0.0343, 0.088, 0.4902], ["O", 0.6747, 0.105, 0.666], ["O", 0.1075, 0.8098, 0.763], ["Zr", 0.9287, 0.2029, 0.8566], ["O", 0.572, 0.2197, 0.9385], ["O", 0.5106, 0.785, 0.948], ["Zr", 0.6192, 0.2615, 0.8799], ["O", 0.8603, 0.2319, 0.6424], ["O", 0.2091, 0.2839, 0.503], ["O", 0.425, 0.3366, 0.5572], ["O", 0.1217, 0.1823, 0.8291], ["O", 0.7719, 0.2104, 0.5479], ["O", 0.7484, 0.7603, 0.8914], ["Zr", 0.3154, 0.9036, 0.5408], ["Zr", 0.4104, 0.5628, 0.8722], ["O", 0.7294, 0.4198, 0.6726], ["O", 0.252, 0.9577, 0.9433], ["O", 0.0261, 0.3121, 0.9055], ["O", 0.0767, 0.0136, 0.6734], ["O", 0.8985, 0.8629, 0.9741], ["O", 0.02, 0.7548, 0.5842], ["O", 0.7153, 0.9681, 0.9337], ["O", 0.4167, 0.4794, 0.7328], ["O", 0.6872, 0.6482, 0.6811], ["O", 0.9089, 0.5408, 0.92], ["Si", 0.2893, 0.9964, 0.8942], ["O", 0.3536, 0.2054, 0.771], ["Zr", 0.8222, 0.5564, 0.6454], ["Zr", 0.0303, 0.6707, 0.7106], ["Zr", 0.5831, 0.2291, 0.5365], ["O", 0.991, 0.3117, 0.5599], ["O", 0.4772, 0.5488, 0.4991], ["O", 0.4295, 0.9592, 0.8821], ["O", 0.4478, 0.9289, 0.5875], ["Zr", 0.0735, 0.9495, 0.8093], ["O", 0.1712, 0.808, 0.5077], ["Zr", 0.8919, 0.8911, 0.9031], ["O", 0.7851, 0.8982, 0.7393], ["O", 0.9914, 0.5422, 0.5112], ["O", 0.1744, 0.2481, 0.7047], ["O", 0.3863, 0.6719, 0.6795], ["O", 0.2284, 0.5943, 0.4856]]}, "definitions": "The barrier for holes is the channel's valence edge less the insulator's, and that for electrons is the insulator's conduction edge less the channel's. By our own rule, the glass's valence edge passes over one filled level for every 20 anions, which in oxides usually puts it 0.2 to 0.7 eV under the highest, and with nitrogen can put it further. Its conduction edge passes over up to as many empty levels that are spread over fewer than ten atoms.", "run_times": ["r²SCAN and HSE06 on the channel's crystal in our DFT code (8 atoms): 15 s on 16 vCPUs (AMD EPYC).", "melt, quench and vibrations of the glass with PET-MAD, 6 runs (99 atoms): 1,009 to 1,249 s each on 4 vCPUs (Intel Xeon).", "r²SCAN relaxation of the glass in our DFT code, 6 runs (99 atoms): 98 to 351 s each on 16 vCPUs (AMD EPYC, Intel Xeon).", "levels of the glass in our DFT code, once with HSE06 and twice with dielectric-dependent PBE0, 6 runs (99 atoms): 183 to 368 s each on 16 vCPUs (AMD EPYC).", "melt and quench of the insulator on the channel with PET-MAD, 10 runs (217 atoms): 1,034 to 1,223 s each on 16 vCPUs (AMD EPYC, Intel Xeon).", "r²SCAN relaxation of the stack in our DFT code, 10 runs (217 atoms): 123 to 203 s each on 16 vCPUs (AMD EPYC)."]}